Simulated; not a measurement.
{"formula": "Ag2WO4", "space_group": "Fd-3m", "property": "relaxed structure and ground state", "method": {"name": "PBE", "program": "VASP 6.6.1", "in_general": "The crystal is relaxed with density functional theory in VASP, a plane-wave PAW code, using PBE, a GGA functional, with spin. DFT starts from a learned potential's guess (PET-MAD or PET-OMat) where that lies near the starting structure, and from the starting structure too where the guess goes far. A few collinear magnetic orders are tried wherever a moment survives, and the relaxation keeps the starting symmetry unless such an order lowers it. All this is at 0 K, for perfectly ordered crystals, without zero-point energy, spin–orbit coupling, a Hubbard U or long-range dispersion forces. VASP gives the energies, forces and stresses, and our own optimiser moves the atoms and the cell, with the stress corrected for the finite cutoff."}, "structure": {"origin_choice": 2, "cell": {"a": 9.483}, "sites": [["Ag", "16c", 0, 0, 0], ["W", "8b", 0.375, 0.375, 0.375], ["O", "32e", 0.2653, 0.2653, 0.2653]], "relaxed_in": "PBE", "starting_structure": "a calculated one from the Open Quantum Materials Database", "before_relaxation": {"space_group": "Fd-3m", "origin_choice": 2, "cell": {"a": 9.34}, "sites": [["Ag", "16c", 0, 0, 0], ["W", "8b", 0.375, 0.375, 0.375], ["O", "32e", 0.2635, 0.2635, 0.2635]]}}, "values": {"volume_Å3_per_atom": 15.23, "density_g_per_cm3": 7.22, "formation_energy_eV_per_atom": -1.237, "band_gap_eV": 1.63, "least_direct_gap_eV": 1.63, "magnetic_order": "none"}, "notes_on_the_results": {"notes": ["Relaxed Ag₂WO₄: space group Fd-3m, 14 atoms in the primitive cell, 15.23 Å³ per atom, 7.22 g/cm³", "Neighbours: Ag has 6 O at 2.52 Å [AgO₆ octahedron, angles 84 to 96°]. W has 4 O at 1.80 Å [WO₄ tetrahedron]. O has 1 W at 1.80 Å and 3 Ag at 2.52 Å. The shortest Ag–Ag distance is 3.35 Å and Ag–W 3.93 Å.", "Formation energy: −1.237 eV per atom, from fcc Ag (space group Fm-3m), bcc W (space group Im-3m) and O₂ molecules.", "Magnetism: no moments survive from a start with parallel spins.", "Band gap (PBE): 1.63 eV, direct, at Γ."]}, "run_times": {"this_calculation": ["The learned potential PET-MAD, first guess at the structure, which DFT may not use (14 atoms): 17 s on 4 vCPUs (AMD EPYC).", "VASP, PBE single point, 2 runs (14 atoms): 41 s (3×3×3 k-mesh, spin-polarised, light settings) and 42 s (5×5×5 k-mesh) on 16 vCPUs.", "The learned potential PET-OMat, finite-difference Hessian to precondition DFT's relaxation (14 atoms): 11 s on 4 vCPUs (AMD EPYC).", "VASP, PBE relaxation (14 atoms, 3×3×3 k-mesh, 3 steps): 62 s on 16 vCPUs (AMD EPYC).", "VASP, PBE single point with band energies (14 atoms, 4×4×4 k-mesh, bands at 22 k-points): 2.2 min on 16 vCPUs (Intel Xeon).", "Together these used 75 vCPU-minutes."]}}